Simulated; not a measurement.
{"film": "amorphous InGaZnO₄ of low density (4.75 g/cm³)", "defect": "a doubly ionised oxygen vacancy", "series": "Oxygen vacancies in whole cells of amorphous In–Ga–Zn oxides, from film to film", "method": "Plane-wave PAW DFT in our DFT code, at the one k-point (¼, ¼, ¼) and at the film's own fixed lattice. r²SCAN found the structures, with the middle of a smooth cutoff at 330 eV in the searches and then at 540 eV. HSE06, DD-PBE0 and HISS are single points at those structures, at 510 eV. DD-PBE0 has 1/ε∞ = 0.337 of exact exchange, by the film's calculated ε∞, and HISS is a double range-separated hybrid. An even number of electrons was relaxed without spin, and then tested for a lower magnetic state in r²SCAN, but not in the hybrids. \"HSE06, relaxed\" has each structure converged again in HSE06. The search alone was at the k-point (½, ½, ½). A site is named by the metals about its O in the perfect film. A vacancy's site is the O's place that is left over when all O are matched to those by the least movement. The vacancy was relaxed at every O, and again with each near O halfway into it. Further starts came from a learned potential, which relaxed nine hard shakes at every O, and annealed the 16 lowest sites for 16 ps at up to 900 K. The neutral vacancy was relaxed at every O and about the lowest ionised forms, with metals drawn together, but had no anneal of its own, which may raise the level. A neutral form counts only if it keeps its electrons, though one that gives them to the conduction band may lie lower. A minimum or a hop wasn't kept if its atoms that move over 0.5 Å (16 or more, for a neutral form) form a chain across the cell, and so join their own images. A glass can relax for good when it's disturbed. So at low or limiting minima the defect was undone and the film relaxed, and any gain of over 0.05 eV was added back there, and at each minimum that is nearer to that film than to the first. That test can miss a gain, so a low site may still owe some of its depth to one. It can also find a gain that a form hadn't taken, which puts that form too high. A vacancy's O was put back in its own place and in other holes, 24 of them for the lowest sites. A minimum's chain across the cell was counted from the first film. But once the search had ended, up to two refused minima of charge +2 were tested further, if they lay over 0.05 eV under the lowest and had no chain as counted from a film that had relaxed for good. Each was kept if it stayed that low after more tests for a gain, and also after allowing for its change against plain vacancies in a cell four times as large. A gain that those tests found was also added back at any kept minimum that is nearer to its film than to every earlier one. The table's energies are r²SCAN single points at 540 eV on the search's structures. An O's lowest minimum may also be one that the search for hops came upon, and the low sites were searched hardest. The cell's lowest were relaxed again at 540 eV. A linear fit of ours, of the hybrids' energies to interatomic distances, then picked any further minima of charge +2 that a hybrid might put under the lowest, and up to three of those were converged too. One was passed over if it lay in another relaxed film, or if its own or a neighbour's undoing showed a gain in r²SCAN, or by that fit one of over half its depth in a hybrid. No value is the fit's. A formation energy has the Fermi level at the same method's conduction edge, with the atoms at rest, counts O from ½O₂ and H from ½H₂, and has Kumagai and Oba's correction for a charge's images, as the mean over the cell's converged structures at that charge. The level is the Fermi level at which the lowest forms that were found at the two charges tie, wherever they lie in the cell. It's counted from that edge, so one in the gap is negative. Lengths, charges and harmonic wavenumbers are r²SCAN's. In, Ga and Zn count as bonded to O within 2.65, 2.35 and 2.5 Å, and to H within 2.45, 2.2 and 2.25. A bond to O is broken or made if it passes that by 0.15 Å on both sides.", "film's_making": "The film is modelled by 8 cubic, periodic and stoichiometric cells of 168 atoms, with no surface and no hydrogen of their own. A learned potential cooled each from a melt, at 10 K/ps from 1,900 to 700 K, in a swollen box that it then released, which left it less dense, with wider voids. r²SCAN relaxed the cells to zero pressure, though a cube keeps a shear stress of about 1 GPa, and aged them: it put a vacancy (neutral, and +2) or a proton at each O, or a hydride beside each metal atom, relaxed, undid that and relaxed again, and kept any form that was over 0.04 eV lower with no O–O or metal–metal bond. A wider search can still find lower ones. A sputtered or ALD film isn't made so, and its structure may differ.", "known_errors": "In six cells of different compositions, r²SCAN's search for the ionised vacancy went on with more starts at every O, about 65% more hops and a longer anneal at 1,000 K, which lowered the lowest site in two, by 0.05 and 0.15 eV (2 and 10% of the long-range barrier). None of those cells was of lowered density. A minimum that is nearer to several relaxed films than to the first takes the greatest of their gains, which may be too much. At the search's own sites every method takes r²SCAN's gain, which the lowest has in about a third of the cells. Some of a site's depth in a hybrid may be a gain of the film's that r²SCAN lacks. The remaining tests were of defects at single sites in such films. Forms in five compositions were relaxed again in cells eight times as large, in r²SCAN at the lower cutoff and with no new search. Some bare vacancies then gave their electrons to the band, and fell by 0.4 to 1.5 eV (30% of r²SCAN's gap or more), so the small cell can hold forms that a film wouldn't. They were all three neutral ones whose filled level lay within 0.3 eV of the conduction edge, three of 13 from there to 0.7, and seven of nine at +1 within 0.6, but none of 13 deeper forms. With electrons kept at the defect, 39 levels moved by 0.05 eV (root mean square; 4% of that gap), and 81 formation energies by 0.06, but 20 others, in which more than five atoms move over 0.5 Å, by 0.18 (15%). At the same structures, 16 r²SCAN levels differed in VASP by 0.04 eV, and 40 formation energies by 0.07 (root mean squares; 3 and 5% of the gap). From each method's conduction edge, 29 levels lay on average 0.57 eV higher in r²SCAN than in the RPA with G₀W₀'s edge, and 0.40 higher in HSE06 (19 and 14% of G₀W₀'s gap). DD-PBE0's and HISS's differed from the RPA's by 2 and 5% of it (root mean squares), though their gaps are 17% wider.", "lab_check": "We found no measured thermodynamic level or formation energy of this defect in an amorphous film, so those and their trends with composition are unchecked. In crystalline ZnO, each method makes the vacancy deep, with no stable +1 charge, as is observed. Its filled level's depth there was 32% (1.0 eV) less than its absorption peak's energy in HSE06, which misses our bar of 0.8 eV, and 9 to 11% less in DD-PBE0 and HISS. With no bar set, 53 neutral vacancies' filled levels in amorphous InGaZnO₄ were compared with the mean optical depths of states in two sorts of transistor, which were put down to vacancies only by comparison with DFT. On average HSE06's were 17 and 31% too shallow, DD-PBE0's 36 and 13% too deep, and HISS's within 15%. HSE06's gap of amorphous InGaZnO₄ is 21% under measured ones, and DD-PBE0's and HISS's are 8 to 9% over.", "cell": {"name": "cell 4", "atoms": "In24 Ga24 Zn24 O96", "side_Å": 13.71, "film's_density_g/cm³": 4.75, "defects_per_cm³": "4e+20"}, "table_in_r²SCAN": {"columns": "the O that was taken out and its metals; after a plain relaxation, the O whose place is vacant, the furthest move of an atom in Å and the energy; and the energy of the lowest minimum that was found with the first O's place vacant. Energies are in eV, over the table's lowest.", "rows": ["72 In3 72 1.2 0.00 0.00", "73 In2Zn 73 0.6 1.97 1.60", "74 In2Ga 74 1.6 2.44 2.44", "75 GaZn2 75 2.4 1.61 1.61", "76 InGa2Zn 76 0.9 1.61 1.61", "77 Ga2Zn 77 1.5 1.18 0.90", "78 InGaZn 78 0.5 0.70 0.24", "79 InGaZn 79 0.8 2.90 2.90", "81 Ga2Zn 81 0.8 1.26 1.00", "82 In2Zn2 82 1.0 1.57 1.57", "83 Ga2Zn 154 2.8 0.61 2.63", "84 InGaZn 84 1.0 2.40 2.13", "85 In2Ga 130 2.7 1.44 none", "86 In2Ga 86 1.4 0.75 0.75", "87 InGa2 98 2.8 0.94 none", "89 InGaZn 89 1.0 2.29 2.29", "90 InGa2 90 1.2 1.85 1.85", "91 In2GaZn 91 1.1 1.87 1.87", "92 InGaZn2 92 1.2 3.03 3.03", "93 In2Zn 93 1.1 0.88 0.85", "94 InZn2 94 0.7 2.50 2.12", "95 In2Zn 95 2.5 0.40 0.40", "96 In2Ga 96 1.2 0.42 0.27", "97 In2Zn 97 2.2 1.21 0.76", "98 In3Ga 98 0.7 0.94 0.94", "99 InGaZn 99 1.3 1.87 1.87", "100 InGa2 100 1.0 1.44 1.33", "101 InZn3 101 1.2 1.08 0.38", "102 InGa2 102 1.6 2.52 2.52", "103 In2Ga 103 1.2 1.02 1.02", "104 In2GaZn 104 1.1 2.18 2.18", "105 InGaZn 105 0.9 2.64 2.34", "106 GaZn2 106 1.4 1.90 1.90", "107 In2GaZn 142 1.8 2.36 none", "108 InZn2 108 1.3 2.26 1.28", "109 InGaZn 109 1.0 0.93 0.32", "110 In2GaZn 110 0.9 1.11 0.43", "111 Ga2Zn 111 1.3 1.75 1.67", "112 In2GaZn 112 0.5 2.32 2.32", "113 InGaZn 113 1.4 1.38 0.32", "114 In2GaZn 114 1.0 2.12 2.12", "115 In2Zn2 115 0.8 0.88 0.81", "116 In3 116 1.4 2.21 2.10", "117 In2Ga 117 0.7 1.34 1.15", "118 In2Ga 118 1.4 1.11 0.61", "119 In2Zn 119 1.0 2.19 1.98", "120 Ga2Zn 109 1.6 0.63 0.22", "121 InZn2 121 1.1 2.04 1.01", "122 InGaZn 122 1.3 0.24 0.21", "124 InZn2 124 0.9 1.94 0.96", "126 InGaZn 126 1.8 1.43 0.75", "127 In2Zn 127 0.7 3.28 2.88", "128 InGaZn 128 1.2 3.17 3.04", "129 In2Ga 129 0.7 2.63 1.77", "130 InGaZn 130 1.1 1.44 1.39", "131 InGaZn 131 1.0 3.01 2.34", "132 Zn4 132 0.9 0.92 0.37", "133 Ga2Zn 133 0.6 3.08 1.80", "134 InGa 134 1.3 1.87 1.87", "135 In2Ga 135 0.9 1.83 1.83", "136 Ga2Zn 136 0.7 0.77 0.56", "137 Ga2Zn 137 0.8 2.50 1.73", "138 GaZn2 138 1.1 0.90 0.83", "139 InGaZn 139 1.2 0.97 0.97", "140 InGaZn 140 0.5 2.42 2.42", "141 InGa2 141 1.1 1.88 1.87", "143 In2Zn 143 1.7 1.17 1.02", "144 Ga2Zn 78 2.7 0.70 0.45", "145 InGaZn 145 1.3 1.19 1.01", "146 Ga2Zn 146 2.1 0.91 0.91", "147 In3 147 1.4 1.14 1.14", "148 InZn3 148 1.6 1.58 1.58", "149 InGaZn 149 1.5 3.17 3.17", "150 In2GaZn 150 1.0 2.02 1.94", "151 InGa2 151 1.2 1.39 1.39", "152 InGaZn2 152 0.9 1.91 1.91", "153 In2Zn2 153 2.2 1.11 1.11", "154 GaZn3 154 0.8 0.61 0.32", "155 In2GaZn 155 1.2 2.15 2.15", "156 InGa2 156 0.5 1.85 0.77", "157 Ga2Zn 157 0.9 2.67 2.31", "158 InGaZn 158 1.0 2.16 1.12", "159 In2Zn 159 1.1 1.73 1.73", "160 InGa2 160 0.9 1.87 1.71", "161 InGa2Zn 161 1.6 1.93 1.83", "162 InGaZn 162 0.7 2.34 1.70", "163 InGa2 163 0.7 1.95 1.71", "164 In2Zn 164 1.2 1.76 1.76", "165 InGa2 165 1.0 1.31 1.31", "166 GaZn3 166 1.1 2.50 2.50", "167 In3Ga 167 1.2 2.39 2.39"], "after_a_plain_relaxation": {"mean_eV": 1.71, "standard_deviation_eV": 0.75, "mean_by_metals_eV": {"In3": "1.12 at 3 sites", "In2Zn2": "1.19 at 3 sites", "In2Ga": "1.44 at 9 sites", "Ga2Zn": "1.46 at 11 sites", "In2Zn": "1.62 at 9 sites", "GaZn2": "1.69 at 4 sites", "InGa2": "1.80 at 11 sites", "InGaZn": "1.93 at 19 sites", "In2GaZn": "2.02 at 8 sites", "InZn2": "2.19 at 4 sites"}}}, "O_whose_plain_relaxation_failed_or_spanned_the_cell": {"GaZn2": 1, "InGaZn": 1, "In2Ga": 1}, "cell's_gap_eV": {"r²SCAN": 1.08, "HSE06": 2.24, "DD-PBE0": 3.78, "HISS": 3.04, "HSE06, relaxed": 2.31}, "lowest_at_charge_+2": [{"site": "O 72 (In3)", "its_metals_in_the_perfect_film_(and_how_many_O_each_has)": "In at 2.04 Å (4 O), In at 2.12 Å (5 O), In at 2.13 Å (5 O)", "film's_change": {"furthest_move": "In by 1.20 Å", "move_over_0.5_Å": "2 In, 7 O and 2 Zn", "bonds_broken": "2 Zn–O", "bonds_made": "2 In–O and 3 Zn–O"}, "atoms_within_3.5_Å_xyz": "O 1.60 0.30 1.19; O 0.80 0.77 -1.91; In 0.07 -0.66 2.23; In 1.44 1.84 -0.28; O -1.94 -0.42 1.77; O 0.07 -2.68 1.63; In -3.10 -0.65 0.02; O 2.29 -2.17 -0.26; Ga 3.02 -0.85 0.80; Ga 0.96 -0.68 -3.03; Ga 0.89 -3.26 0.09; O -3.06 0.97 -1.07", "formation_energy_eV": {"r²SCAN": 2.51, "HSE06": 2.67, "DD-PBE0": 3.97, "HISS": 3.54, "HSE06, relaxed": 2.72}}, {"site": "O 72 (In3)", "its_metals_in_the_perfect_film_(and_how_many_O_each_has)": "In at 2.04 Å (4 O), In at 2.12 Å (5 O), In at 2.13 Å (5 O)", "film's_change": {"furthest_move": "Ga by 2.11 Å", "move_over_0.5_Å": "1 Ga, 2 In, 8 O and 2 Zn", "bonds_broken": "2 Ga–O and 3 Zn–O", "bonds_made": "2 In–O, 2 Ga–O and 3 Zn–O"}, "formation_energy_eV": {"r²SCAN": 2.65}, "notes": ["Here or in a minimum beside it the film itself has relaxed for good, for which 0.48 eV, from the search, was added to every method's energy."]}, {"site": "O 72 (In3)", "its_metals_in_the_perfect_film_(and_how_many_O_each_has)": "In at 2.04 Å (4 O), In at 2.12 Å (5 O), In at 2.13 Å (5 O)", "film's_change": {"furthest_move": "Ga by 2.32 Å", "move_over_0.5_Å": "1 Ga, 3 Zn, 3 In and 9 O", "bonds_broken": "2 Ga–O and 4 Zn–O", "bonds_made": "1 In–O, 2 Ga–O and 4 Zn–O"}, "atoms_within_3.5_Å_xyz": "O 1.67 0.22 1.25; O 0.79 0.83 -1.88; In 1.50 1.76 -0.21; In 0.08 -0.70 2.25; O -1.90 -0.35 1.79; In -3.04 -0.58 0.00; O 0.01 -2.70 1.62; Ga 0.91 -0.65 -2.98; O 2.33 -2.26 -0.16; Ga 3.09 -0.93 0.86; Ga 0.88 -3.28 0.12; O -3.06 1.05 -1.08", "formation_energy_eV": {"r²SCAN": 2.71}, "notes": ["Here or in a minimum beside it the film itself has relaxed for good, for which 0.48 eV, from the search, was added to every method's energy."]}], "lowest_at_charge_0,_from_212_starts": [{"site": "O 118 (In2Ga)", "trapped_electrons": {"of_the_highest_filled_level": "In with 3 O has 35% (and gains 0.97 e), Zn with 4 O has 8% (and gains 0.12 e)", "closest_of_those_metals": "In–Zn at 2.74 Å, against 3.30 in the perfect film"}, "film's_change": {"furthest_move": "O by 2.08 Å", "move_over_0.5_Å": "20 O, 2 In, 1 Ga and 7 Zn", "bonds_broken": "3 In–O and 5 Zn–O", "bonds_made": "4 In–O, 2 Ga–O and 6 Zn–O"}, "atoms_within_3.5_Å_xyz": "In 0.73 0.03 1.30; O 0.39 1.81 -0.09; O -0.49 -1.69 0.82; O 2.21 -0.11 -0.29; O 0.22 -1.19 -2.15; In -1.70 1.69 -0.76; Zn -1.25 -1.95 -1.12; Ga 1.92 1.55 -1.15; O -2.45 -0.40 -1.25; O -0.21 1.19 2.70; Ga 1.99 -1.49 -1.67; O -2.86 1.09 0.88", "formation_energy_eV": {"r²SCAN": 2.58, "HSE06": 2.38, "DD-PBE0": 2.58, "HISS": 2.89, "HSE06, relaxed": 2.37}, "notes": ["Here or in a minimum beside it the film itself has relaxed for good, for which 0.66 eV, from the search, was added to every method's energy."]}, {"site": "O 97 (In2Zn)", "trapped_electrons": {"in_a_bond_whose_level_is_mixed_with_r²SCAN's_highest_valence_state,_or_lies_under_it": "In with 3 O (and gains 0.63 e), In with 3 O (and gains 0.52 e)", "closest_of_those_metals": "In–In at 2.88 Å, against 3.76 in the perfect film"}, "film's_change": {"furthest_move": "In by 0.73 Å", "move_over_0.5_Å": "1 In and 1 Zn", "bonds_broken": "1 In–O"}, "atoms_within_3.5_Å_xyz": "In -0.92 -0.32 -1.23; In 1.77 0.45 -0.55; Zn 1.04 0.08 2.26; O 1.85 1.46 1.33; O 0.80 -1.78 1.89; O -2.53 -0.90 0.49; Zn -1.14 -1.99 1.70; O 2.61 -1.55 -0.51; O -0.28 -2.16 -2.22; O -2.33 0.34 -2.48", "formation_energy_eV": {"r²SCAN": 2.63, "HSE06": 2.43, "DD-PBE0": 2.59, "HISS": 2.81, "HSE06, relaxed": 2.43}}], "level_(+2/0)_from_the_conduction_edge_eV": {"r²SCAN": 0.04, "HSE06": -0.14, "DD-PBE0": -0.69, "HISS": -0.35, "HSE06, relaxed": -0.18}, "methods_agree_on_its_sign": false, "notes": ["The defect was undone at 83 minima of charge +2, and gains of up to 1.81 eV were added back at 128 of all 565.", "In the search's r²SCAN a refused minimum lay 0.42 eV (30% of the long-range barrier) under the lowest site, in a film that had relaxed for good, with the gain that was then known added back. It wasn't kept, as its own or a neighbouring minimum's test found a still lower film, though it may not have taken all that gain."], "run_times": ["rough r²SCAN relaxations of a search, in our DFT code, 12 runs (167 atoms): 537 to 850 s each on 8 vCPUs (AMD EPYC).", "rough r²SCAN relaxations of a search, in our DFT code, 83 runs (167 to 168 atoms): 8 to 66 s each on one H200.", "rough r²SCAN relaxations of a search, in our DFT code, 18 runs (167 atoms): 24 to 45 s each on one H100.", "relaxations with a learned potential, and not DFT, 2 runs (167 atoms): 75 to 106 s each on one shared H100.", "anneals by molecular dynamics, and relaxations with a learned potential, and not DFT, 2 runs (167 atoms): 367 to 491 s each on one shared H100.", "r²SCAN single points at the search's sites, with the search for lower states, in our DFT code, 7 runs (167 atoms): 18 to 104 s each on one H200.", "r²SCAN relaxation and single point, in our DFT code, 9 runs (167 to 168 atoms): 12 to 22 s each on one H200.", "single points in HSE06, DD-PBE0, HISS, with the search for lower states, in our DFT code, 16 runs (167 atoms): 39 to 65 s each on one H200.", "HSE06 relaxation and single point, in our DFT code, 8 runs (167 atoms): 21 to 27 s each on one H200.", "single points in HSE06, DD-PBE0, HISS, with the search for lower states, in our DFT code (168 atoms): 44 s on one H100.", "HSE06 relaxation and single point, in our DFT code (168 atoms): 27 s on one H100.", "single points in r²SCAN, HSE06, DD-PBE0, HISS, with the search for lower states, in our DFT code (168 atoms): 135 s on one H200.", "single points in HSE06, with the search for lower states, in our DFT code (168 atoms): 42 s on one H200.", "the whole cell's rough r²SCAN force constants, by finite differences, in our DFT code, 14 runs (167 atoms): 122 to 166 s each on one H200.", "r²SCAN saddle search and single point, in our DFT code, 8 runs (167 atoms): 14 to 28 s each on one H200.", "HSE06 saddle search and single point, in our DFT code, 8 runs (167 atoms): 31 to 39 s each on one H200.", "the molecule O₂ in each method, in our DFT code (2 atoms): 75 s on one H200."]}